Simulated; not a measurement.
{"formula": "Rb2KAt3", "space_group": "P-3m1", "property": "refractive index and optical absorption", "method": {"name": "r²SCAN with spin–orbit coupling, by independent particles, with the shift that would give HSE06's gap without the coupling, and without excitons, local fields or phonons", "program": "dft", "known_error": "In our tests it missed 15 measured gaps of compounds of Tl, Pb or Bi by 0.4 eV on average, mostly too low, and eight refractive indices were 4% too high."}, "notes": ["Each transition is smeared by 0.1 eV, which limits how well an onset is placed.", "The onsets rest on HSE06's gap, which is too narrow in such halides, and leave out excitons, which lower a real edge and so take back part of that error. In our tests on five, that gap lay from 1.5 eV under the measured edge of absorption to 0.3 above it.", "The remaining notes are on the crystal's structure and ground state.", "Nearly all the compounds of At from which the hull is built are copies of like elements' compounds, so a missing competing phase is likelier than usual.", "Spin–orbit coupling, left out unless a result names it, is strong in At. In our r²SCAN tests it raised four astatides' formation energies by 0.2 eV per At atom, lowered KAtF₄'s by as much, and narrowed the astatides' gaps by up to 0.9 eV.", "The gap in r²SCAN+rVV10 is typically 20 to 30% too narrow, by our tests.", "With spin–orbit coupling a gap in r²SCAN+rVV10 is usually too narrow, so it needn't be nearer the real one than the gap without."], "structure": {"cell": {"a": 5.209, "c": 12.79}, "sites": [["Rb", "2d", "1/3", "2/3", 0.3284], ["K", "1a", 0, 0, 0], ["At", "1b", 0, 0, 0.5], ["At", "2d", "1/3", "2/3", 0.8435]], "relaxed_in": "r²SCAN+rVV10", "starting_structure": "a guess, made by putting other elements into another crystal's structure, with its cell estimated from like compounds, by learned potentials and a fit to DFT's volumes"}, "values": {"refractive_index_at_long_wavelengths": 1.82, "electronic_permittivity": 3.32, "refractive_index_at_589_nm": 1.9, "birefringence_at_long_wavelengths": 0.001, "birefringence_at_589_nm": 0.001, "abbe_number": 14, "onset_of_direct_absorption_at_1_per_μm_eV": 3.11, "onset_above_band_gap_eV": 0.02, "onset_of_direct_absorption_at_10_per_μm_eV": 4.44, "direct_absorption_at_589_nm_per_μm": 0, "efficiency_of_an_ideal_solar_cell_0.5_μm_thick_by_direct_absorption_percent": 3.2}, "ground_state": {"method": "r²SCAN+rVV10", "program": "dft", "energy_above_hull_meV_per_atom": 1, "magnetic_order": "none"}, "notes_on_the_results": {"notes": ["Every transition is moved up by 0.31 eV, which without the coupling would make the least direct gap 3.94 eV, as in HSE06. The coupling narrows r²SCAN's least direct gap by 0.84 eV, to 2.79 eV, which the shift makes 3.10 eV. It narrows r²SCAN's band gap by 0.84 eV, and the same change turns the 3.94 eV in HSE06 into 3.10 eV.", "Up to 10 eV, the mean ε₂, smoothed by 0.1 eV, has peaks of 4.8 at 5.8 eV and 3.9 at 7.5 eV.", "Sunlight (AM1.5G) offers 1.4 mA/cm² above the band gap of 3.10 eV, of which a film 500 nm thick on a mirror, with no reflection at its front, absorbs 1.3. With only the radiative loss of a perfect absorber with that gap, a film's efficiency would be 3.2%.", "Without the coupling, by the same functional and shift, absorption would reach 1 per μm at 3.94 eV, which is at its band gap of 3.94 eV; the index at 589 nm would be 1.84; the Abbe number would be 20.2; a film's efficiency would be 0.0%."]}, "run_times": {"this_property": ["r²SCAN single point, 2 runs (6 atoms): 6 s (144 k-points) and 7 s (36 k-points) on 4 vCPUs.", "r²SCAN single point with band energies, 2 runs (6 atoms, 36 k-points): 5 s (bands at 3 k-points) and 9 s (bands at 51 k-points) on 4 vCPUs (AMD EPYC).", "HSE06 single point with band energies (6 atoms, 36 k-points, bands at 3 k-points): 19 s on 16 vCPUs (AMD EPYC).", "r²SCAN+SOC single point with band energies (6 atoms, 36 k-points, with a search for the band edges over many further k-points): 78 s on 16 vCPUs (Intel Xeon).", "r²SCAN+SOC single point with independent-particle optics (6 atoms, 81 k-points, 5,184-point k-mesh for the optics, 98 empty bands): 25 min on 32 vCPUs (Intel Xeon).", "r²SCAN single point with independent-particle optics (6 atoms, 81 k-points, 5,184-point k-mesh for the optics, 49 empty bands): 1.7 min on 16 vCPUs (AMD EPYC).", "r²SCAN single point with independent-particle optics (6 atoms, 81 k-points, 49 empty bands, k·p interpolation between the k-points): 4.0 min on 4 vCPUs (Intel Xeon).", "Together these used 15 vCPU-hours."]}}